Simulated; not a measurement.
{"formula": "TlAgMg2F6", "space_group": "Fm-3m", "property": "orbital make-up of the electronic states", "method": {"name": "r²SCAN, with Löwdin's projections of the states", "program": "our DFT code", "known_error": "In our tests on 61 crystals, our DFT code and VASP agreed within 0.05 eV on a centre and 1 point on a share nine times in ten, but another choice of orbitals often changes a share by 10 to 60% of itself, and typically moves a centre by 0.1 eV, or by 0.3 for an early metal's d and 0.7 for a metal's p."}, "notes": ["Our DFT code projects the states on free atoms' orbitals, made orthogonal by Löwdin's method, and our own script averages over energy, so counts and shares are approximate.", "A shell's centre is the mean energy of the middle 80% of its filled states, over all its element's atoms, and its marks are the means around their 10% and 90% points. Its count includes its share of the bonds, so a formally empty shell has one too.", "What a shell has below the lowest energy that is counted, as in the 2s bands of N, O and F, is left out, so its count can be short.", "Energies are from the valence-band top, and states are counted down to −12 eV, or −17 for Tl 6s. A shell may have gaps between its marks, so its centre is a mean and needn't be a level. Weight in a distant band can pull a mark far out, and the centre too.", "The shares of the highest filled and the lowest empty state are means over any states that are degenerate with them. Those within 0.3 eV can differ, since a flatter band nearby can outweigh that state.", "These states are calculated without spin–orbit coupling, which would split Tl 6p.", "The remaining notes are on the crystal's structure and ground state.", "r²SCAN puts Cu's and Ag's filled d levels too high, so such a compound's gap is typically 1 to 2 eV too narrow, and can close."], "caution": "Some of these results are doubtful; see the notes after them.", "structure": {"cell": {"a": 7.997}, "sites": [["Tl", "4a", 0, 0, 0], ["Ag", "4b", 0.5, 0.5, 0.5], ["Mg", "8c", 0.25, 0.25, 0.25], ["F", "24d", 0, 0.25, 0.25]], "relaxed_in": "r²SCAN", "starting_structure": "a calculated one, made by putting other elements into a structure from the Materials Project or the Crystallography Open Database and relaxing it with the learned potential PET-OMat"}, "values": {"filled_shells": {"Tl 6s": {"electrons_per_atom": 1.9, "centre_eV": -2.02, "lower_mark_eV": -5.6, "upper_mark_eV": -0.1}, "Tl 6p": {"electrons_per_atom": 0.5, "centre_eV": -4.1, "lower_mark_eV": -4.9, "upper_mark_eV": -2.5}, "Ag 4d": {"electrons_per_atom": 10.0, "centre_eV": -1.44, "lower_mark_eV": -2.6, "upper_mark_eV": -1.2}, "F 2p": {"electrons_per_atom": 5.8, "centre_eV": -3.74, "lower_mark_eV": -5.2, "upper_mark_eV": -2.5}}, "shares_within_0.3_eV_of_the_valence_band_top_percent": {"Tl 6s": 62, "F 2p": 36, "Tl 6p": 1, "the rest": 1}, "shares_within_0.3_eV_of_the_conduction_band_bottom_percent": {"Tl 6s": 8, "F 2p": 3, "Tl 6p": 2, "the rest": 87}, "shares_of_the_highest_filled_state_percent": {"Tl 6s": 62, "F 2p": 37, "the rest": 1}, "shares_of_the_lowest_empty_state_percent": {"Tl 6s": 10, "the rest": 90}}, "ground_state": {"method": "r²SCAN", "program": "our DFT code", "energy_above_hull_meV_per_atom": 19, "magnetic_order": "none"}, "notes_on_the_results": {"notes": ["The rest of the states lies in shells that aren't named, such as most elements' outer s, or in no orbital, as between the atoms. At the conduction-band bottom it is so large that the named shells are a poor description. Most metals' empty p shells aren't projected on, so their neighbours' counts and shares take in part of that weight."]}, "run_times": {"this_property": ["Our DFT code, r²SCAN single point with density of states (10 atoms, 6×6×6 k-mesh, 12×12×12 k-mesh for the density of states): 5 s on 16 vCPUs (AMD EPYC)."]}}